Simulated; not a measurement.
{"reaction": "Ti(nPr)4 → Ti(nPr)3 + nPr", "what": "Loss of nPr from tetrapropyltitanium as a radical, in the gas", "ligands": {"nPr": "propyl"}, "about": "Each species is calculated as one uncharged molecule in vacuum, in its lowest form found, whatever its form in a real solid, liquid or vapour. Molecules are chosen to fill series, and some have never been made.", "series": ["Loss of nPr from M(nPr)4 as a radical, in the gas", "Loss of X from TiX4 as a radical, in the gas", "Loss of nPr from Ti(nPr)Z3 as a radical, in the gas"], "method": {"program": "The DFT code, in Gaussian basis sets, with all electrons and scalar relativity (X2C).", "structures": "Shapes, conformers and spins were searched with the learned potential OrbMol-v2. The lowest few of each spin were then relaxed in PBE0-D3(BJ), which also gave the harmonic vibrations. That used x2c-TZVPPall on C and H, and the energies' basis on other atoms.", "energies": "Single points on those structures, each with a search for lower electronic states, in x2c-TZVPPall (quadruple zeta from K on) with added diffuse functions, and with no counterpoise correction. Open shells are unrestricted, and so is a singlet where that lowers it. Each species has the spin that is lowest in ωB97M-V, which is the main method. ωB97M(2) is a double hybrid. Its second-order term can fail badly for a partly filled d shell, above all in the first row.", "CCSD(T)": "On restricted Hartree–Fock orbitals, in x2c-TZVPPall, plus MP2's change on going to x2c-QZVPPall with added diffuse functions. Hf to Hg instead have cc-pwCVTZ-PP and cc-pwCVQZ-PP, with core potentials. The valence is correlated, with any shells just under it, and the rest is frozen. It isn't extrapolated to a complete basis.", "thermal_terms": "An ideal gas at 1 bar, of rigid rotors with PBE0-D3(BJ)'s unscaled harmonic vibrations. The entropy of modes under about 100 cm⁻¹ is damped by Grimme's formula. Only one conformer counts, so entropies and free energies of floppy molecules are rough. All the methods share these terms, and the spin–orbit shift.", "charges_and_bond_orders": "Intrinsic charges and spin populations come from the DFT code's own form of intrinsic atomic orbitals, and bond orders are Wiberg–Mayer indices in similar orbitals.", "spin_orbit_coupling": "Only degenerate radicals' first-order lowering is counted, from their PBE0 orbitals, or for a free atom from the DFT code's built-in PBE atom."}, "check_against_measurements": "On 30 measured transition metals' bond enthalpies (nearly all to F, Cl or methyl, and none of them to Zr or Hf), ωB97M-V is off by a mean of 18 kJ/mol (4.8%), and passes the marks that were set beforehand. Its changes between like molecules are 23% off, and 47 of the 49 clear ones have the right sign. The other methods' mean errors are PBE0-D3(BJ) 3.7%, r²SCAN-D4 6.2%, ωB97M(2) 5.3%, CCSD(T) 3.8% on 25. CCSD(T)'s leaves out 1 case with a free Cu atom or opposed spins, withheld by a rule made after this check showed that such values can be far off.", "check_of_the_search": "Of 139 random reactions that were searched again, with 2.5 times the effort and other random starts, 0 of 263 species and 2 of 32 saddles came out over 4 kJ/mol lower. The largest fall in a barrier was 41 kJ/mol (13%). The reaction enthalpies moved by a mean of 0.1 kJ/mol (0.04%). That leaves out 1 whose repeat hadn't ended.", "products_less_reactants": {"enthalpy_at_298_K_kJ_per_mol": {"ωB97M-V": 244.5, "PBE0-D3(BJ)": 243.1, "r²SCAN-D4": 249.1, "ωB97M(2)": 255.5, "CCSD(T)": 261.9}, "agreement": "The 5 values agree on its sign. They span 19 kJ/mol, or 8% of ωB97M-V's.", "its_parts_kJ_per_mol": {"ωB97M-V electronic energy": 256.4, "spin–orbit shift": 0.0, "PBE0-D3(BJ) zero-point energy": -12.7, "heating to 298 K": 0.8}, "PBE0-D3(BJ)_entropy_at_298_K_J_per_mol_K": 189, "ωB97M-V_Gibbs_energy_at_1_bar_kJ_per_mol": {"298 K": 188, "500 K": 148, "700 K": 108}, "D3(BJ)_dispersion's_part_of_PBE0's_value_kJ_per_mol": 17.3}, "the_broken_bond_in_PBE0-D3(BJ)": {"ligand": "nPr", "distances_Å": {"Ti–C": 2.075}, "bond_order": 0.85, "relaxed_force_constant_N_per_m": 180, "ligand's_intrinsic_charge_e": -0.35, "ligand's_Bader_charge_e": -0.48, "electronic_energy_to_part_the_unrelaxed_fragments_kJ_per_mol": 304, "their_relaxation_afterwards_kJ_per_mol": {"the rest": -15, "the ligand": -33}}, "ceilings_on_the_rate": {"method": "A rough ceiling, as no path was searched: the equilibrium constant, times the rate at which the two products would rejoin if every collision of hard spheres 5 Å across did so, and at most kT/h. A barrier to rejoining, a change of spin or the need to line up makes the real rate lower, perhaps by powers of ten. It's the forward rate alone, in the high-pressure limit, so a small molecule at a reactor's pressure can be far slower, and a surface far faster. The rates aren't checked against measurements, and an error of 10 kJ/mol changes one 8-fold at 300 °C. The methods share their entropies, whose error can be tenfold too, and isn't in the spread.", "200 °C": {"log10_of_the_rate_per_s": {"ωB97M-V": -7.1, "PBE0-D3(BJ)": -7.0, "r²SCAN-D4": -7.6, "ωB97M(2)": -8.3, "CCSD(T)": -9.0}, "spread_across_methods_in_powers_of_ten": 2.1, "in_ωB97M-V": {"set_by": "the products' parting", "ΔH_kJ_per_mol": 243, "log10_of_the_prefactor_of_exp(−ΔH/RT)_per_s": 19.8}}, "300 °C": {"log10_of_the_rate_per_s": {"ωB97M-V": -2.4, "PBE0-D3(BJ)": -2.2, "r²SCAN-D4": -2.8, "ωB97M(2)": -3.4, "CCSD(T)": -4.0}, "spread_across_methods_in_powers_of_ten": 1.7, "in_ωB97M-V": {"set_by": "the products' parting", "ΔH_kJ_per_mol": 242, "log10_of_the_prefactor_of_exp(−ΔH/RT)_per_s": 19.7}}, "400 °C": {"log10_of_the_rate_per_s": {"ωB97M-V": 0.9, "PBE0-D3(BJ)": 1.1, "r²SCAN-D4": 0.6, "ωB97M(2)": 0.1, "CCSD(T)": -0.4}, "spread_across_methods_in_powers_of_ten": 1.5, "in_ωB97M-V": {"set_by": "the products' parting", "ΔH_kJ_per_mol": 241, "log10_of_the_prefactor_of_exp(−ΔH/RT)_per_s": 19.7}}}, "species": [{"species": "Ti(nPr)4", "name": "tetrapropyltitanium", "formula": "C12H28Ti", "spin": "singlet", "starts_relaxed": {"by the learned potential": 48, "by DFT, until clearly higher": 2}, "in_PBE0-D3(BJ)": {"bonds_to_the_centre": [{"ligand": "nPr", "count": 4, "distances_Å": {"Ti–C": 2.07}, "bond_order": 0.86, "relaxed_force_constant_N_per_m": 180, "ligand's_intrinsic_charge_e": -0.34}], "angles_degrees": {"C–Ti–C": [108, 109, 110, 112]}, "centre's_charge_e": {"intrinsic": 1.39, "Bader": 1.92}, "dipole_moment_D": 0.17, "highest_filled_level_eV": -6.83, "orbital_gap_eV": 5.7, "zero_point_energy_kJ_per_mol": 964.9, "entropy_at_298_K_J_per_mol_K": 634, "strongest_harmonic_infrared_bands_[cm⁻¹,km/mol]": [[531, 86], [3013, 97], [3036, 155], [3102, 92], [3115, 216]], "atoms_Å": "Ti 0.000 0.000 0.000; C -0.821 0.024 3.471; C -0.799 1.337 2.704; C -1.176 1.169 1.239; H -1.804 -0.448 3.407; H -0.589 0.170 4.528; H -0.092 -0.687 3.070; H -1.478 2.043 3.198; H 0.197 1.785 2.782; H -1.206 2.138 0.718; H -2.185 0.738 1.145; C 0.662 0.415 -4.350; C 0.621 -0.154 -2.937; C -0.049 0.768 -1.926; H 1.147 -0.271 -5.049; H -0.348 0.612 -4.716; H 1.209 1.360 -4.370; H 0.103 -1.119 -2.959; H 1.646 -0.375 -2.618; H -1.098 0.954 -2.196; H 0.449 1.748 -1.903; C -2.676 -3.454 -0.820; C -2.126 -2.034 -0.786; C -0.790 -1.915 -0.064; H -1.979 -4.126 -1.326; H -2.824 -3.837 0.193; H -3.634 -3.505 -1.343; H -2.027 -1.668 -1.814; H -2.865 -1.380 -0.309; H -0.879 -2.253 0.979; H -0.031 -2.555 -0.537; C 2.530 2.388 0.586; C 2.910 0.992 0.119; C 1.968 -0.081 0.651; H 1.526 2.666 0.252; H 2.537 2.449 1.677; H 3.221 3.143 0.206; H 3.942 0.786 0.427; H 2.923 0.968 -0.976; H 1.935 -0.055 1.751; H 2.310 -1.089 0.373"}}, {"species": "Ti(nPr)3", "name": "tripropyltitanium", "formula": "C9H21Ti", "spin": "doublet", "⟨S²⟩_in_ωB97M-V": 0.755, "starts_relaxed": {"by the learned potential": 72, "by DFT, until clearly higher": 2}, "in_PBE0-D3(BJ)": {"bonds_to_the_centre": [{"ligand": "nPr", "count": 2, "distances_Å": {"Ti–C": 2.089}, "bond_order": 0.77, "relaxed_force_constant_N_per_m": 184, "ligand's_intrinsic_charge_e": -0.36}, {"ligand": "nPr", "count": 1, "distances_Å": {"Ti–C": 2.128}, "bond_order": 0.78, "relaxed_force_constant_N_per_m": 156, "ligand's_intrinsic_charge_e": -0.44}], "angles_degrees": {"C–Ti–C": [116, 120, 124]}, "centre's_charge_e": {"intrinsic": 1.17, "Bader": 1.63}, "centre's_intrinsic_spin_population": 1.07, "dipole_moment_D": 1.03, "highest_filled_level_eV": -4.84, "orbital_gap_eV": 3.89, "zero_point_energy_kJ_per_mol": 720.6, "entropy_at_298_K_J_per_mol_K": 536, "strongest_harmonic_infrared_bands_[cm⁻¹,km/mol]": [[578, 88], [2649, 89], [3043, 76], [3082, 82], [3124, 92]], "atoms_Å": "Ti 0.000 0.000 0.000; C 3.264 -0.019 1.491; C 2.474 0.200 0.211; C 1.539 1.395 0.226; H 2.594 -0.078 2.351; H 3.945 0.819 1.656; H 3.851 -0.939 1.459; H 3.136 0.218 -0.657; H 1.914 -0.775 0.057; H 1.714 2.102 -0.584; H 1.553 1.919 1.184; C -1.695 2.635 -1.686; C -1.862 1.385 -0.839; C -1.438 0.095 -1.514; H -1.911 3.546 -1.125; H -2.366 2.591 -2.545; H -0.674 2.707 -2.065; H -2.873 1.328 -0.427; H -1.253 1.599 0.103; H -2.198 -0.687 -1.478; H -1.118 0.246 -2.545; C 0.192 -3.385 -0.320; C 0.480 -2.898 1.093; C -0.217 -1.579 1.410; H 0.675 -4.342 -0.534; H -0.882 -3.508 -0.479; H 0.544 -2.667 -1.072; H 1.563 -2.782 1.217; H 0.192 -3.687 1.800; H -1.305 -1.743 1.469; H 0.080 -1.210 2.402"}}, {"species": "nPr", "name": "propyl radical", "formula": "C3H7", "smiles": "[CH2]CC", "spin": "doublet", "⟨S²⟩_in_ωB97M-V": 0.753}], "run_times": ["search over shapes, conformers and spins, with the learned potential OrbMol-v2, 3 runs (10 to 41 atoms): 22 to 499 s each on 4 vCPUs (AMD EPYC).", "PBE0-D3(BJ) relaxations and vibrations, in the DFT code, 2 runs (31 to 41 atoms): 594 to 668 s each on 16 vCPUs (AMD EPYC).", "single points in four functionals, with PBE0's charges and bond orders, in the DFT code, 2 runs (31 to 41 atoms): 229 to 375 s each on 16 vCPUs (AMD EPYC).", "PBE0-D3(BJ) relaxations and vibrations, in the DFT code (10 atoms): 15 s on 4 vCPUs (AMD EPYC).", "single points in four functionals, with PBE0's charges and bond orders, in the DFT code (10 atoms): 35 s on 4 vCPUs (AMD EPYC).", "CCSD(T) in a triple-zeta basis, and MP2 in a quadruple-zeta one, in the DFT code, 2 runs (31 to 41 atoms): 102 to 155 s each on one H200.", "CCSD(T) in a triple-zeta basis, and MP2 in a quadruple-zeta one, in the DFT code (10 atoms): 22 s on 8 vCPUs (AMD EPYC).", "PBE0-D3(BJ) single points of the two unrelaxed fragments, in the DFT code (31 atoms): 22 s on 16 vCPUs (AMD EPYC)."]}